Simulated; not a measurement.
{"formula": "Sr2MnGe2O7", "space_group": "P-42_1m", "property": "band gap and magnetic moments under pressure", "method": {"name": "r²SCAN+U (U = 1.7 eV on Mn), from cells of slightly less and more volume with the shape and atoms relaxed, at 0 K", "program": "dft", "known_error": "In our tests of r²SCAN on nine mostly stiff crystals without moments, the gap's dE/d ln V was on average 1.0 eV from the measured one and its dE/dP 7 meV per GPa, though a soft crystal's error per GPa can be many times that, and those tests say nothing of a magnet's slopes."}, "notes": ["The remaining notes are on the crystal's structure and ground state.", "In our tests on oxides of divalent Mn or Ni, the gap in r²SCAN with a U was mostly too narrow, by up to 1.8 eV.", "r²SCAN+U can choose the wrong magnetic order, or give one to a crystal that really has none."], "caution": "Some of these results are doubtful; see the notes after them.", "values": {"gap_slope_with_pressure_meV_per_GPa": 1.0, "gap_slope_with_log_volume_eV": -0.08, "least_direct_gap_slope_with_log_volume_eV": -0.01, "log_moment_slope_with_log_volume": 0.01, "hydrostatic_bulk_modulus_GPa": 80.4}, "structure": {"cell": {"a": 8.294, "c": 5.32}, "sites": [["Sr", "4e", 0.1661, 0.6661, 0.4939], ["Mn", "2a", 0, 0, 0], ["Ge", "4e", 0.359, 0.859, 0.0565], ["O", "2c", 0, 0.5, 0.8127], ["O", "4e", 0.3614, 0.8614, 0.7327], ["O", "8f", 0.0806, 0.1843, 0.7835]], "relaxed_in": "r²SCAN+U (U = 1.7 eV on Mn)", "starting_structure": "a calculated one from the Materials Project"}, "ground_state": {"method": "r²SCAN+U", "program": "dft", "energy_above_hull_meV_per_atom": 0, "band_gap_eV": 2.49, "magnetic_order": "antiferromagnetic"}, "notes_on_the_results": {"notes": ["With 2% less and more volume (steps of 0.02 in ln V), and the shape and atoms relaxed, in the same magnetic order, the pressure changes by +1.67 and −1.54 GPa, which is a bulk modulus of 80.4 GPa. Each 1% of volume changes a by 0.32% and c by 0.37%.", "The r²SCAN+U gap changes by +2 meV when squeezed and by −1 meV when stretched, so dE/d ln V is −0.08 eV and dE/dP is 1.0 meV per GPa.", "The least direct gap changes by +1 meV when squeezed and by 0 meV when stretched, so its dE/d ln V is −0.01 eV and its dE/dP is 0.1 meV per GPa.", "The integral of the spin density's size, which is 0.42 μB per atom, changes by −0.02% when squeezed and by +0.02% when stretched, so d ln m/d ln V is 0.01.", "A slope of under 1 eV in the volume is within the method's error, so even its sign is unsure."]}, "run_times": {"this_property": ["r²SCAN+U relaxation in a fixed cell, 5 runs (24 atoms, 175 k-points, spin-polarised): from 57 s (3 steps) to 1.8 min (5 steps) on 16 vCPUs (AMD EPYC), summing to 6.8 min.", "r²SCAN+U single point with band energies, 3 runs (24 atoms, 175 k-points, bands at 35 k-points, spin-polarised): 41 s each on 16 vCPUs (AMD EPYC), summing to 2.0 min.", "Together these used 2.3 vCPU-hours."]}}